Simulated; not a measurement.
{"formula": "Ba3NdRu2O9", "space_group": "P6_3/m", "property": "Mössbauer parameters", "of": {"nucleus": "99Ru"}, "method": {"name": "r²SCAN", "program": "our DFT code", "known_error": "In our tests its isomer shifts missed 11 measured ones by 0.06 mm/s on average, of a range of 1.9."}, "notes": ["The parameters are for atoms at rest. Velocities are for the γ ray of 89.4 keV. The coupling is eQVzz, for the excited level's tabulated quadrupole moment Q of +231 mb (Stone, IAEA, INDC(NDS)-0833, 2021).", "The hyperfine field rests on the calculated magnetic order, leaves out its orbital and dipolar parts, which can be as large, and isn't given as a value. In our tests on two oxides, with parallel spins, it was 0.9 and 2.9 times the measured one.", "The isomer shift is against Ru metal, from the density at the nucleus by a straight line that is fitted to the measured shifts of 11 sites. Four of those are complex ions, which we calculated in salts of our own choice. We haven't compared this nucleus's calculated couplings with measured ones. Any hyperfine field from the 4f moments of Nd is left out.", "The gradients are those of the magnetic state, whose order, uneven filling of the orbitals or slight distortion can give a site a gradient or an asymmetry that the structure's symmetry forbids.", "The gradient at Ru depends on how its open d shell is filled, which spin–orbit coupling, left out here, can change. In our tests on four salts of Fe with nearly degenerate d orbitals, the splittings were mostly 1.6 to 3 times too large.", "The remaining notes are on the crystal's structure and ground state.", "Nd is calculated as trivalent, with its 4f electrons held in the core, so their moment and levels are left out. Its PAW file is pslibrary's, regenerated with an added f projector that was set by agreement with VASP.", "r²SCAN can choose the wrong magnetic order, or give one to a crystal that really has none."], "caution": "The crystal's structure or ground state is in some doubt; see the notes after the results.", "values": {"sites": {"Ru": {"isomer_shift_mm_per_s": -0.06, "quadrupole_coupling_mm_per_s": -0.76, "Vzz_1e21_V_per_m2": -9.85, "asymmetry": 0.07, "Vzz_axis": "along c", "contact_hyperfine_field_T": null}}}, "structure": {"cell": {"a": 5.962, "c": 14.855}, "sites": [["Ba", "2a", 0, 0, 0.25], ["Ba", "4f", "1/3", "2/3", 0.1068], ["Nd", "2b", 0, 0, 0], ["Ru", "4f", "1/3", "2/3", 0.664], ["O", "6h", 0.4928, 0.0224, 0.25], ["O", "12i", 0.1574, 0.3558, 0.5936]], "relaxed_in": "r²SCAN", "starting_structure": "a measured one from the Crystallography Open Database"}, "ground_state": {"method": "r²SCAN", "program": "our DFT code", "energy_above_hull_meV_per_atom": 0, "magnetic_order_without_4f_moments": "antiferromagnetic"}, "notes_on_the_results": {"notes": ["At Ru the calculation gives a contact hyperfine field of size 43.4 T.", "By Löwdin's projections, Ru's d orbitals hold 6.10 electrons, and dxy + dx²−y² − (dxz + dyz)/2 − dz² is −0.26, with z along the axis of Vzz. These counts move charge from anions to cations, so they compare only between sites with like neighbours, and to about 0.03 electron. A positive imbalance makes Vzz more positive, but uneven p orbitals, which aren't counted, often outweigh it.", "The remaining notes are on the crystal's structure and ground state.", "The crystal's relaxation began in space group C2/c with 30 atoms in the primitive cell, and ended within 0.03 Å of the higher symmetry of space group P6_3/m.", "Without a U, the gap in r²SCAN of a compound with moments on an open d shell can be several times too narrow.", "The ground state leaves out spin–orbit coupling, which is strong on Ru, and can change or remove the moments, and with them the order and any gap."]}, "run_times": {"this_property": ["Our DFT code, r²SCAN single point with electric field gradients (60 atoms, 48 k-points, spin-polarised): 3.3 min on 16 vCPUs (AMD EPYC).", "Our DFT code, r²SCAN single point (60 atoms, 48 k-points, spin-polarised): 4.5 min on 16 vCPUs (AMD EPYC).", "Together these used 2.1 vCPU-hours."]}}